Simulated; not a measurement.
{"material": "amorphous SiO₂/largely crystalline HfO₂ with an oxide layer of 75% Ba and 25% B", "family": "dipole layers between amorphous silica and largely crystalline hafnia", "design": {"dopant": "B", "codopant": "Ba", "share": 75}, "added_cations_1e14_per_cm2": {"B": 1.81, "Ba": 5.44}, "method": "Learned potentials made this structure. NEP89 quenched the two films, and PET-MAD relaxed them, and then, with every mass set to 25 u, melted the middle of the stack at 5000 K, held it at 3200 K for 4.5 ps, cooled it to 1400 K in 9 ps and then to 100 K, and relaxed it. r²SCAN at 500 eV (PAW, Γ point, dipole correction) then relaxed it for up to 12 steps, towards 0.12 eV/Å. Atoms tagged 0 stayed where the potentials put them, and those tagged 2 moved as one body. The undoped stacks' and crystalline oxides' values were calculated beforehand in the DFT code, with the same PAW files. A threshold shift is the vacuum step of a blank, which is the same stack with a layer of HfO₂, less this stack's.", "check_against_measurements": "This method missed its check: for six elements, differences between mean shifts were 0.32 V off, where 0.25 was allowed and predicting no change gives 0.44. That supports a large change's direction, and not its size. The other quantities are unchecked. No measured shift was compared for B. No measured shift was compared for Ba.", "limits": "There is no silicon channel, gate metal or fixed charge, and the layer was put at the interface by hand. The potentials have no explicit long-range electrostatics. PET-MAD's energies favour large dipoles more than r²SCAN's do, so it probably exaggerates differences between layers. The slab's free faces can set its gap. The melt's height is fixed by an assumed volume for each oxide, which the added thickness mostly repeats.", "note": "This is one small glass. Its step scatters from glass to glass by 0.6 to 1.2 V, depending on the layer, so only the mean of many is a prediction. A state's shares are as the DFT code divides it among the atoms, and another division would give other shares.", "zero_of_the_shifts": "The blank only adds HfO₂ to HfO₂, which should shift nothing, yet its vacuum step lies 0.26 ± 0.05 V from that of the stack with no layer, for an unknown cause. So the zero of these shifts is unsure by about that much, and those from the blank were mostly more negative than the measured ones.", "threshold_shift_of_all_cells_V": {"mean": -1.201, "standard_error": 0.093, "cells": 127, "mean_from_the_stack_with_no_layer": -0.94}, "r2SCAN": {"vacuum_step_hafnia_less_silica_eV": 1.087, "slab_gap_eV": 1.528, "highest_filled_state_shares": {"O": 0.94, "Si": 0.0, "Hf": 0.01, "Ba": 0.04, "B": 0.01}, "lowest_empty_state_shares": {"O": 0.53, "Si": 0.46, "Hf": 0.0, "Ba": 0.0, "B": 0.0}, "threshold_shift_V": -2.646, "largest_force_left_eV_per_angstrom": 0.444, "dopants": {"B": {"effective_coordination_number": 2.93, "oxygen_bond_angstrom": 1.39, "share_of_its_oxygens_on_Si": 0.17, "share_of_its_oxygens_on_Hf": 0.5}, "Ba": {"effective_coordination_number": 6.14, "oxygen_bond_angstrom": 2.745, "share_of_its_oxygens_on_Si": 0.65, "share_of_its_oxygens_on_Hf": 0.39}}, "Si_O_Si_bridges": 42, "oxygens_on_one_Si": 11, "O_O_bonds": 0}, "structure_from_the_learned_potentials": {"cell_angstrom": [10.5, 10.5, 30.0], "elements": "O O Si O O O O Si Si O O Si O O O Si O O Si Si Si O O Si O O O Si O O Si Si O O O O O Si Si O O O Si Si O O Si O O Si O O O O O O O O O Si O Si Si O O O O Si Si O O Si O Hf O Hf O Hf Hf O O Hf Hf O O O O Hf O O O O O O O Hf O Hf O Hf O Hf O O Hf O O Hf O O O Hf O Hf O O O O O Hf O O O Hf O O O O Hf Hf O Hf Hf Hf O O O Hf O O O O O Hf O Ba Ba O B B O O O O Ba Ba O O O Ba Ba", "tags": "01110100010100111001001000001100110001001010111011101010000110101111011111221112112122221122211211111212211122222222111112111212122112122221122211111111111111111", "positions_angstrom": [[2.293, 9.936, 7.466], [7.666, 0.683, 10.503], [5.591, 7.711, 12.426], [4.968, 6.164, 12.766], [10.026, 10.475, 7.671], [9.803, 5.878, 12.621], [7.614, 9.796, 6.362], [3.198, 8.731, 6.871], [0.568, 2.601, 8.939], [4.06, 0.957, 12.945], [9.346, 1.275, 5.574], [3.896, 10.235, 11.871], [1.461, 1.271, 8.947], [9.196, 4.045, 5.706], [5.413, 3.442, 12.821], [6.811, 6.35, 10.049], [6.582, 8.09, 13.577], [6.15, 9.936, 8.518], [1.002, 10.329, 8.365], [5.139, 4.776, 11.969], [3.392, 6.002, 7.748], [3.493, 7.612, 8.024], [1.099, 9.067, 14.669], [0.441, 7.893, 6.071], [5.853, 1.203, 6.556], [0.282, 7.858, 7.713], [1.754, 5.787, 7.814], [6.083, 5.442, 7.013], [8.402, 6.622, 10.365], [4.893, 0.217, 10.651], [0.398, 6.431, 8.523], [9.341, 2.633, 6.495], [6.238, 4.973, 10.794], [3.598, 4.412, 11.332], [2.081, 8.043, 5.799], [0.166, 2.857, 7.397], [4.703, 9.292, 6.39], [2.949, 4.305, 9.929], [6.062, 10.117, 6.901], [10.09, 9.16, 5.49], [3.455, 2.78, 14.515], [6.029, 2.026, 9.017], [2.536, 3.804, 15.509], [9.2, 10.286, 6.266], [0.96, 9.303, 9.593], [1.545, 3.682, 9.719], [0.727, 9.546, 11.152], [9.614, 5.577, 7.927], [10.229, 0.301, 11.403], [4.794, 2.221, 13.775], [9.762, 2.384, 9.881], [6.267, 6.156, 8.456], [2.994, 5.339, 15.426], [4.55, 5.86, 6.546], [2.232, 10.072, 11.688], [10.116, 6.56, 5.559], [7.469, 5.895, 6.24], [5.995, 3.833, 7.017], [8.076, 2.392, 7.474], [6.216, 0.554, 9.737], [4.333, 8.768, 12.362], [9.087, 5.544, 6.351], [9.051, 1.448, 11.079], [3.85, 4.76, 8.717], [10.424, 8.248, 11.698], [1.032, 3.6, 14.95], [6.046, 7.561, 10.831], [9.813, 6.729, 11.309], [6.465, 2.39, 7.499], [8.901, 2.213, 12.448], [0.462, 6.333, 10.111], [1.193, 9.384, 16.239], [6.3, 4.688, 20.921], [8.13, 0.725, 20.3], [4.62, 0.539, 22.501], [8.112, 1.8, 24.079], [9.578, 1.225, 15.6], [1.12, 5.93, 20.339], [3.024, 3.497, 18.954], [6.358, 2.952, 24.508], [4.723, 4.692, 18.824], [6.198, 8.772, 18.913], [9.858, 4.386, 22.977], [9.936, 1.918, 20.29], [4.619, 5.788, 22.495], [9.865, 0.51, 24.454], [1.108, 0.544, 22.496], [4.614, 7.048, 24.077], [1.156, 4.359, 18.983], [1.088, 9.868, 18.986], [9.868, 8.201, 24.506], [8.115, 8.516, 22.693], [4.617, 8.515, 22.688], [6.293, 9.93, 20.745], [7.899, 2.113, 18.771], [4.613, 1.8, 24.08], [6.354, 1.908, 20.816], [4.642, 6.084, 20.334], [9.824, 9.893, 20.848], [6.345, 3.306, 19.397], [4.754, 2.128, 18.794], [1.11, 1.801, 24.078], [10.313, 8.774, 16.917], [1.109, 3.268, 22.687], [1.111, 7.051, 24.073], [2.879, 7.141, 20.617], [1.166, 7.272, 18.799], [9.685, 3.522, 18.817], [6.368, 0.51, 24.451], [4.612, 3.262, 22.685], [2.861, 5.759, 24.439], [9.865, 9.638, 22.98], [8.108, 5.794, 22.496], [2.86, 4.381, 22.974], [8.109, 3.267, 22.689], [1.103, 5.792, 22.493], [0.009, 2.152, 17.625], [2.967, 4.638, 20.795], [6.489, 7.178, 20.248], [9.947, 8.537, 18.998], [2.866, 3.153, 16.981], [2.862, 8.198, 24.505], [8.612, 6.944, 18.326], [4.572, 0.78, 20.41], [9.818, 4.643, 20.757], [6.363, 5.759, 24.453], [9.858, 7.183, 20.571], [6.362, 8.2, 24.51], [2.787, 8.562, 19.101], [6.368, 9.634, 22.982], [8.12, 0.543, 22.498], [1.019, 0.698, 20.444], [8.174, 6.03, 20.349], [6.361, 4.385, 22.979], [8.143, 9.67, 18.912], [9.86, 2.952, 24.506], [2.862, 0.509, 24.447], [8.114, 7.048, 24.081], [2.861, 2.95, 24.504], [4.524, 7.418, 18.687], [2.881, 9.898, 20.869], [1.114, 8.518, 22.683], [9.858, 5.76, 24.449], [2.865, 9.634, 22.98], [5.929, 1.738, 14.759], [0.996, 1.278, 13.723], [5.131, 6.722, 16.051], [4.487, 9.964, 18.894], [8.638, 6.016, 17.207], [0.041, 1.339, 16.559], [6.155, 8.996, 16.95], [7.877, 4.588, 18.973], [2.597, 8.893, 16.955], [1.235, 0.564, 16.375], [0.552, 6.334, 14.982], [8.086, 9.29, 15.397], [9.572, 4.98, 17.19], [2.657, 1.884, 20.145], [7.836, 6.235, 16.137], [8.41, 3.374, 14.677], [4.243, 0.643, 16.619]]}, "structure_after_r2SCAN": {"cell_angstrom": [10.5, 10.5, 30.0], "elements": "O O Si O O O O Si Si O O Si O O O Si O O Si Si Si O O Si O O O Si O O Si Si O O O O O Si Si O O O Si Si O O Si O O Si O O O O O O O O O Si O Si Si O O O O Si Si O O Si O Hf O Hf O Hf Hf O O Hf Hf O O O O Hf O O O O O O O Hf O Hf O Hf O Hf O O Hf O O Hf O O O Hf O Hf O O O O O Hf O O O Hf O O O O Hf Hf O Hf Hf Hf O O O Hf O O O O O Hf O Ba Ba O B B O O O O Ba Ba O O O Ba Ba", "tags": "01110100010100111001001000001100110001001010111011101010000110101111011111221112112122221122211211111212211122222222111112111212122112122221122211111111111111111", "positions_angstrom": [[2.293, 9.936, 7.466], [7.638, 0.638, 10.447], [5.646, 7.908, 12.322], [5.06, 6.363, 12.758], [10.026, 10.475, 7.671], [9.615, 5.875, 12.544], [7.614, 9.796, 6.362], [3.198, 8.731, 6.871], [0.568, 2.601, 8.939], [3.927, 1.147, 12.742], [9.346, 1.275, 5.574], [3.821, 10.322, 11.814], [1.461, 1.271, 8.947], [9.196, 4.045, 5.706], [5.387, 3.601, 12.742], [6.79, 6.446, 10.016], [6.765, 8.407, 13.284], [6.15, 9.936, 8.518], [1.002, 10.329, 8.365], [5.125, 4.969, 11.96], [3.392, 6.002, 7.748], [3.493, 7.612, 8.024], [0.744, 9.499, 14.225], [0.441, 7.893, 6.071], [5.853, 1.203, 6.556], [0.282, 7.858, 7.713], [1.754, 5.787, 7.814], [6.083, 5.442, 7.013], [8.375, 6.736, 10.275], [4.835, 0.233, 10.578], [0.398, 6.431, 8.523], [9.341, 2.633, 6.495], [6.231, 5.095, 10.787], [3.56, 4.679, 11.328], [2.081, 8.043, 5.799], [0.166, 2.857, 7.397], [4.703, 9.292, 6.39], [2.939, 4.359, 9.95], [6.062, 10.117, 6.901], [10.09, 9.16, 5.49], [3.229, 3.074, 14.133], [6.029, 2.026, 9.017], [2.241, 4.097, 15.067], [9.2, 10.286, 6.266], [0.953, 9.297, 9.581], [1.572, 3.669, 9.711], [0.695, 9.543, 11.151], [9.614, 5.577, 7.927], [10.164, 0.282, 11.289], [4.617, 2.403, 13.606], [9.742, 2.384, 9.838], [6.267, 6.156, 8.456], [2.704, 5.626, 15.013], [4.55, 5.86, 6.546], [2.19, 10.098, 11.628], [10.116, 6.56, 5.559], [7.469, 5.895, 6.24], [5.995, 3.833, 7.017], [8.076, 2.392, 7.474], [6.182, 0.549, 9.726], [4.33, 8.9, 12.369], [9.087, 5.544, 6.351], [8.993, 1.426, 11.006], [3.85, 4.76, 8.717], [10.41, 8.225, 11.658], [0.748, 3.95, 14.485], [5.975, 7.675, 10.703], [9.747, 6.755, 11.263], [6.465, 2.39, 7.499], [8.8, 2.197, 12.355], [0.436, 6.311, 10.103], [0.756, 9.683, 15.821], [5.782, 4.947, 20.387], [7.6, 0.968, 19.82], [4.085, 0.816, 21.982], [7.577, 2.078, 23.561], [9.345, 1.808, 15.579], [0.612, 6.2, 19.839], [2.518, 3.735, 18.496], [5.823, 3.229, 23.99], [4.221, 4.938, 18.311], [5.665, 9.04, 18.456], [9.323, 4.664, 22.458], [9.314, 2.221, 20.037], [4.085, 6.066, 21.976], [9.33, 0.787, 23.935], [0.574, 0.821, 21.977], [4.079, 7.325, 23.558], [0.664, 4.611, 18.53], [0.568, 10.062, 18.506], [9.333, 8.479, 23.988], [7.581, 8.794, 22.174], [4.082, 8.793, 22.169], [5.78, 10.199, 20.236], [7.448, 2.342, 18.266], [4.078, 2.078, 23.561], [5.84, 2.177, 20.298], [4.128, 6.319, 19.839], [9.293, 10.161, 20.294], [5.844, 3.542, 18.875], [4.242, 2.363, 18.3], [0.575, 2.079, 23.559], [9.825, 9.105, 16.392], [0.574, 3.545, 22.168], [0.576, 7.329, 23.554], [2.342, 7.396, 20.138], [0.638, 7.492, 18.272], [9.213, 3.731, 18.495], [5.834, 0.788, 23.932], [4.077, 3.54, 22.166], [2.327, 6.036, 23.92], [9.33, 9.916, 22.461], [7.573, 6.071, 21.977], [2.326, 4.659, 22.455], [7.575, 3.544, 22.17], [0.569, 6.069, 21.974], [-0.091, 2.126, 17.767], [2.472, 4.91, 20.277], [5.996, 7.437, 19.736], [9.418, 8.778, 18.498], [2.417, 3.402, 16.521], [2.327, 8.476, 23.986], [8.149, 7.118, 17.771], [4.024, 1.049, 19.922], [9.304, 4.906, 20.246], [5.828, 6.036, 23.934], [9.324, 7.448, 20.071], [5.827, 8.478, 23.991], [2.262, 8.804, 18.659], [5.833, 9.911, 22.463], [7.585, 0.821, 21.979], [0.45, 1.021, 19.864], [7.649, 6.288, 19.852], [5.826, 4.663, 22.46], [7.62, 9.909, 18.369], [9.325, 3.23, 23.988], [2.327, 0.787, 23.928], [7.579, 7.326, 23.562], [2.326, 3.228, 23.986], [4.012, 7.67, 18.241], [2.332, 10.173, 20.354], [0.58, 8.796, 22.164], [9.324, 6.037, 23.93], [2.33, 9.912, 22.461], [5.642, 1.814, 14.644], [0.712, 1.579, 13.5], [4.807, 6.868, 15.778], [3.943, 10.2, 18.431], [8.126, 6.037, 16.807], [-0.165, 1.636, 16.488], [5.62, 9.261, 16.489], [7.403, 4.818, 18.481], [2.091, 9.019, 16.496], [0.948, 0.829, 16.08], [0.325, 6.703, 14.936], [7.571, 10.159, 15.183], [9.194, 5.111, 16.776], [2.163, 2.152, 19.716], [7.22, 5.994, 15.806], [8.373, 3.961, 14.354], [3.721, 0.798, 16.208]]}, "run_times": ["melt and quench of 2 cells with the learned potential PET-MAD, 64 runs (161 atoms): 2,412 to 5,776 s each on 4 vCPUs (AMD EPYC, Intel Xeon).", "r²SCAN relaxation, 127 runs (161 atoms): 145 to 1,361 s each on 16 vCPUs (AMD EPYC, Intel Xeon).", "HSE06 single point, 4 runs (161 atoms): 415 to 1,049 s each on 16 vCPUs (AMD EPYC, Intel Xeon)."]}